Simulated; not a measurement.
{"formula": "Ti2Pd9Ag", "space_group": "P4/mmm", "property": "plasma frequency and Fermi velocity", "method": {"name": "r²SCAN", "program": "The DFT code and BoltzTraP2 26.3.1", "known_error": "In our tests on 28 metals, its plasma frequencies missed the measured ones by 13% in the median and were mostly too high, most of all in the magnets Fe and FeSn, at 1.7 and 2.6 times the measured."}, "notes": ["BoltzTraP2 interpolated the bands from 1800 irreducible k-points. The sums over the Fermi surface are at 300 K, without spin–orbit coupling. The plasma frequency is Drude's, unscreened. All electrons are taken to have one mean free path λ, which isn't calculated. Correlations that make electrons heavier are left out."], "structure": {"cell": {"a": 3.918, "c": 11.743}, "sites": [["Ti", "2g", 0, 0, 0.3294], ["Pd", "1c", 0.5, 0.5, 0], ["Pd", "2e", 0, 0.5, 0.5], ["Pd", "2h", 0.5, 0.5, 0.3382], ["Pd", "4i", 0, 0.5, 0.1763], ["Ag", "1a", 0, 0, 0]], "relaxed_in": "r²SCAN", "starting_structure": "a calculated one from the Alexandria database"}, "values": {"plasma_frequency_eV": 3.83, "rms_fermi_velocity_1e5_m_per_s": 3.99, "resistivity_times_mean_free_path_1e-16_ohm_m2": 15.8, "lowest_plasma_frequency_eV": 2.3, "highest_plasma_frequency_eV": 4.39, "resistivity_times_mean_free_path_along_best_axis_1e-16_ohm_m2": 12.8, "resistivity_times_mean_free_path_along_worst_axis_1e-16_ohm_m2": 29.3}, "ground_state": {"method": "r²SCAN", "program": "dft", "energy_above_hull_meV_per_atom": 3, "magnetic_order": "none"}, "notes_on_the_results": {"notes": ["The plasma frequency is 4.39 eV in the ab plane and 2.30 along c, with a root mean square of 3.83. On their own k-mesh, these sums have 0.53 states per eV and atom at the Fermi level.", "The resistivity times λ is 12.8 × 10⁻¹⁶ Ω m² in the ab plane and 29.3 along c, with a harmonic mean of 15.8."]}, "run_times": {"this_property": ["r²SCAN single point with band energies (12 atoms, 256 k-points, bands at 56 k-points): 23 s on 4 vCPUs (AMD EPYC).", "r²SCAN single point with band energies, 10 runs (12 atoms, 256 k-points): from 11 s (bands at 126 k-points) to 28 s (bands at 320 k-points) on 16 vCPUs (AMD EPYC), summing to 3.6 min.", "BoltzTraP2, band interpolation and Boltzmann transport, 5 runs (12 atoms, 8 bands): from 5 s (56 irreducible k-points) to 24 s (1,800 irreducible k-points) on 4 vCPUs (AMD EPYC), summing to 52 s.", "Together these used 63 vCPU-minutes."]}}